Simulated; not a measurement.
{"material": "I-42d SiO₂(001) on Fm-3m Ni(100)", "what": "A dielectric film's permittivity, and the inverse capacitance of its ideal interface, calculated in r²SCAN+rVV10", "check_against_measurements": "The interface capacitance from this method failed its check against measurements, so it is only an ideal, abrupt interface's and shouldn't be taken for a real device's. On six measured capacitors it did worse than guessing, being about 60 m²/F too low for two of amorphous Al₂O₃, for which sapphire stood in, and from 7 too low to 9 too high for the others. The permittivities were far better than guessing, but also missed the bars that were set beforehand: the static one through a few crystals with soft modes, and the electronic one narrowly.", "cell": {"method": "Both lattices are from r²SCAN+rVV10 in VASP, and the electrode is strained to fit the film. This is the pair's smallest fit, whose faces needn't be those that would grow. The learned potential PET-MAD, with D3's dispersion, relaxed 32 placings and chose the endings and how the two lie. The potential has no spin, so it held the electrode rigid, with stand-ins for any Fe or Co. r²SCAN+rVV10 in our DFT code then relaxed the stack to 0.01 eV/Å, within any symmetry that it nearly had, and with the electrode's last 3 Å held where that potential left it. In DFT the electrode started as a ferromagnet. It wasn't searched for unstable modes, and nothing tests whether the two would react.", "film": {"bulk_lattice_lengths_A": [4.886, 4.886, 7.298], "atoms": 36, "thickness_between_outer_atoms_A": 20.3, "plane_at_the_interface_before_relaxing": "1 O"}, "electrode": {"bulk_lattice_lengths_A": [3.469, 3.469, 3.469], "atoms": 24, "thickness_between_outer_atoms_A": 8.8, "plane_at_the_interface_before_relaxing": "4 Ni", "strain_in_the_plane": "−0.4% and −0.4%"}, "shortest_distance_across": "1.95 Å, from the electrode's Ni to the film's O"}, "definitions": "The permittivity is along the film's normal. For a film of thickness t, 1/C per area is t/(ε ε₀) plus this one interface's inverse capacitance, and a capacitor's other interface adds its own. t counts from where the film would begin if all its atoms had the density of its middle, and each Å by which that plane is moved into the film adds 11.29/ε m²/F. A negative value only means that the film acts thinner than t. The added oxide thickness is the same quantity in Å of SiO₂. The electrode's imperfect screening is included. A small part of that, the Fermi level's rise within its bands, was worked out from its levels outside the program. Here t counts from 0.64 Å above the electrode's highest atom. Our DFT code's own output counts t from the input's dielectric_boundary, midway between the two sides, and lacks that small part, so it prints another value.", "with_relaxed_ions": {"method": "r²SCAN+rVV10, on 5×5 k-points with 0.15 eV of Gaussian smearing. A charged sheet over the film draws in 3×10¹² electrons per cm², and the values come from a straight line through the potential's change in the film. The ions relax in its field, at 0 K, with the film free along its normal and in shear but clamped in its plane. Constant forces cancel those that the first relaxation left.", "program": "Our DFT code (PAW, 500 eV)", "known_error": "The permittivity was a median of 4% from measurements at room temperature, on 39 crystals, but four of the five measured above 30 came out 18 to 110% too high. The inverse capacitance failed its check, and in trials on about 40 stacks a thicker film, a tighter relaxation or an electrode's finer k-mesh moved it by up to 0.8 m²/F, but for one that then fell into another structure.", "moment_of_the_cell_bohr_magnetons": 18.1, "errors_from_the_lines_bend_and_any_leak_alone": {"permittivity": 0.02, "inverse_capacitance_m2_per_F": 0.1}, "static_permittivity": 4.02, "inverse_interface_capacitance_m2_per_F": -2.5, "added_oxide_thickness_A": -0.9}, "with_frozen_ions": {"method": "r²SCAN+rVV10, on 5×5 k-points with 0.15 eV of Gaussian smearing. A charged sheet over the film draws in 3×10¹² electrons per cm², and the values come from a straight line through the potential's change in the film. The ions are frozen.", "program": "Our DFT code (PAW, 500 eV)", "known_error": "The permittivity was 5% too high on average, against 36 measured crystals. This inverse capacitance wasn't compared with measurements. A k-mesh twice as fine moved it by up to 0.3 m²/F on ten electrodes. VASP repeated it within 0.5 on five of the six stacks that had a value in both codes.", "moment_of_the_cell_bohr_magnetons": 18.1, "errors_from_the_lines_bend_and_any_leak_alone": {"permittivity": 0.008, "inverse_capacitance_m2_per_F": 0.2}, "electronic_permittivity": 2.21, "inverse_interface_capacitance_m2_per_F": -4.4, "added_oxide_thickness_A": -1.5}, "bulk_crystal": {"method": "The dielectric response of the film's bulk crystal in r²SCAN+rVV10, along the film's normal, at 0 K and in a fixed cell", "program": "our DFT code", "known_error": "Against measurements, the electronic value was 5% too high on average (41 crystals). The static one was a median of 5% off (43), but up to 60% too high where a mode is soft, and over three times too high in rutile.", "pressure_at_this_lattice_GPa": -0.3, "static_permittivity": 4.02, "electronic_permittivity": 2.21}, "structure": {"about": "As relaxed above. The first 36 atoms are the film's.", "cell_in_the_plane_A": [[4.886, 0.0], [0.0, 4.886]], "symbols": "O Si O O Si O O Si O O Si O O Si O O Si O O Si O O Si O O Si O O Si O O Si O O Si O Ni Ni Ni Ni Ni Ni Ni Ni Ni Ni Ni Ni Ni Ni Ni Ni Ni Ni Ni Ni Ni Ni Ni Ni", "positions_A": "4.46 0.35 36.54; 0.09 1.58 35.83; 1.62 1.98 35.59; 4.09 2.62 34.97; 2.57 2.54 34.42; 2.05 3.99 33.93; 2.58 1.54 33.14; 2.08 0.09 32.66; 3.06 4.36 31.53; 0.60 0.29 32.06; -0.41 -0.14 30.88; 4.19 1.06 29.84; 0.25 3.50 30.10; -0.14 2.34 29.05; 1.15 1.90 28.20; 3.59 2.92 28.07; 2.32 2.42 27.22; 1.75 3.66 26.35; 2.79 1.22 26.25; 2.27 4.85 25.39; 3.50 4.29 24.50; 1.06 0.44 24.44; -0.16 -0.15 23.56; 4.23 0.99 22.54; 0.35 3.44 22.74; -0.25 2.33 21.73; 0.86 2.00 20.62; 3.31 2.90 21.02; 2.16 2.65 19.92; 1.82 4.09 19.27; 2.65 1.65 18.75; 2.50 0.17 18.17; 3.97 4.52 17.77; 1.52 0.15 16.86; 0.05 4.31 16.48; 0.40 2.72 16.25; 0.44 3.88 6.00; 4.11 0.21 7.74; 0.44 3.88 9.49; 4.11 0.21 11.25; 0.46 3.87 12.98; 4.11 0.20 14.58; 2.89 3.88 6.00; 1.66 0.21 7.74; 2.89 3.88 9.50; 1.66 0.21 11.23; 2.87 3.86 12.98; 1.72 0.25 14.77; 0.44 1.44 6.00; 4.11 2.66 7.74; 0.44 1.44 9.49; 4.11 2.66 11.25; 0.46 1.44 12.98; 4.03 2.62 14.76; 2.89 1.44 6.00; 1.66 2.66 7.74; 2.89 1.43 9.50; 1.66 2.66 11.23; 2.87 1.45 12.97; 1.66 2.65 14.77"}, "run_times": ["structure search with the learned potential PET-MAD and D3 (60 atoms): 145 s on 16 vCPUs (AMD EPYC).", "r²SCAN+rVV10 relaxation of the stack in our DFT code (60 atoms): 596 s on 16 vCPUs (AMD EPYC).", "r²SCAN+rVV10 gating of the stack with frozen ions in our DFT code (60 atoms): 833 s on 16 vCPUs (AMD EPYC).", "r²SCAN+rVV10 gating of the stack with relaxed ions in our DFT code (60 atoms): 1,050 s on 32 vCPUs (AMD EPYC).", "r²SCAN+rVV10 dielectric response of the bulk crystal in our DFT code (6 atoms): 30 s on 16 vCPUs (AMD EPYC)."]}